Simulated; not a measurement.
{"film": "amorphous In–Ga–Zn oxide (In:Ga:Zn = 1:2:1)", "defect": "an oxygen vacancy", "method": "Plane-wave PAW DFT in VASP 6.6.1, with the potentials In_d, Ga_d_GW, Zn, O and H, at 450 eV, in a periodic amorphous cell of about 72 metal atoms, made self-consistent at the one k-point (¼, ¼, ¼). Each run begins with a rough one in PBEsol, which in a charged cell gives a BRMIX warning, as it starts from neutral atoms. Every run is a single point at a structure that r²SCAN relaxed in our DFT code, in a cell that a learned potential had quenched. A defect's structure is a minimum from a search about one site. It needn't be the lowest there, nor its charge the stable one. The cell has one defect for about 100 O, and a uniform background cancels any charge. Its O are matched to the perfect film's by the least movement, which also names any vacant site, and a distance from the defect is from the nearest of that site and its H. r²SCAN and LAK are meta-GGAs, and HSE06 is a screened hybrid. A hyperfine coupling, as ESR or ENDOR sees it, is between the cell's one unpaired electron and a nucleus, with the atoms at rest, scalar relativity and no spin–orbit coupling. It has an isotropic (Fermi contact) part and a dipolar one, and its principal values include both. The core's polarisation is included for O, and left out for the metals. The nuclear g-factors are 5.586 for ¹H, −0.758 for ¹⁷O, 1.231 for ¹¹⁵In, 1.344 for ⁶⁹Ga and 0.350 for ⁶⁷Zn, from PySCF's table. An atom's spin is that within its own sphere, so the atoms' spins add up to less than one, and H's small sphere holds only about 37% of a neutral H atom's. The spread is the share of the atoms over which the spin lies, by the participation ratio of their spins' sizes. The pattern's standard deviation is that in field of all the ESR lines together, resolved splittings included, from the couplings of all the cell's In, Ga and H, taken as those isotopes, over all directions, at a g of 2 and in a much greater field. It isn't one line's width, and where one nucleus gives most of it, ESR may see separate lines. In, Ga and Zn count as bonded to O within 2.65, 2.35 and 2.5 Å, and to H within 2.45, 2.2 and 2.25, and H to O within 1.3.", "film's_making": "The film is modelled by 8 cubic, periodic and stoichiometric cells of 171 atoms, with no surface and no hydrogen of their own. A learned potential cooled each from a melt, at 10 K/ps from 1,900 to 700 K, at no pressure. r²SCAN relaxed the cells to zero pressure, though a cube keeps a shear stress of about 1 GPa, and aged them: it put a vacancy (neutral, and +2) or a proton at each O, or a hydride beside each metal atom, relaxed, undid that and relaxed again, and kept any form that was over 0.04 eV lower with no O–O or metal–metal bond. A wider search can still find lower ones. A sputtered or ALD film isn't made so, and its structure may differ.", "known_errors": "Such a form is almost never the stable one, and many sites have none. Of about 2,100, 99% lay over the mean of the two neighbouring charges in HSE06, and a neutral H atom by 1.7 to 3.2 eV. In eight small radicals in r²SCAN, each element's largest principal values were on average within 3% of those of PySCF with all electrons. In another, whose spin lies in a p orbital of O, r²SCAN's isotropic part there was 50% too large, and HSE06's 4%. At a Zn with spin in its d shell, the core's term that is left out can exceed the isotropic coupling. In six defects' cells in r²SCAN, four k-points moved the largest isotropic coupling by at most 3%, though in three the gap closed, so a larger cell, which wasn't tried, might not hold the electron so. LAK's and HSE06's values are at r²SCAN's structure, and would differ at their own. No second code has repeated a film.", "lab_check": "Against the largest principal values at ten nuclei, of interstitial Zn in ZnSe, H in CaF₂, muonium in MgO and the radicals ZnH, GaO and InO, HSE06's median miss was 5%, with eight within 30%, which passes our bars of 15% and three quarters. r²SCAN's was 5%, and LAK's 6%. But the only Ga and In among them, in GaO and InO, were 46 and 68% too small in HSE06, 30 and 44% in r²SCAN, and 10 and 12% in LAK. We found no measured coupling of a vacancy, or in a film.", "series": "Hyperfine couplings: oxygen vacancies in amorphous In–Ga–Zn oxide (In:Ga:Zn = 1:2:1)", "cell": {"name": "cell 6, site 138", "atoms_with_no_defect": "In18 Ga36 Zn18 O99", "side_Å": 13.02, "film's_density_g/cm³": 5.66}, "charge": "+1", "metals_about_the_vacant_site_in_the_perfect_film": "InGa2", "atoms_within_4_Å_of_the_defect_or_described_below,_by_their_numbers_in_this_cell,_xyz_in_Å": "the vacant site: 0.00 0.00 0.00; Ga 26: -0.81 -1.51 -0.12; O 137: 2.46 0.35 -0.50; In 16: 1.33 0.97 -2.15; O 129: -2.57 -0.79 0.35; O 126: -0.96 -0.66 2.48; Ga 51: 2.58 -0.11 1.28; Ga 29: -2.10 0.81 1.97; Zn 56: -1.35 2.62 -1.03; O 151: 0.43 2.74 -1.50; O 113: -2.05 1.05 -2.19; O 136: -0.48 -3.04 0.85; O 73: 0.96 -0.99 -2.91; O 93: -2.63 1.88 0.42; O 111: -1.46 -2.42 -1.67; Ga 30: -3.14 0.52 -0.81; O 163: 1.89 0.96 2.53; O 157: 2.22 -1.90 1.58; Zn 58: 0.33 0.39 3.51; O 100: -1.13 2.00 2.93; Ga 31: -3.22 -2.84 -1.90; Zn 54: -3.96 -1.40 1.80; In 4: 2.62 -1.35 -4.29", "electrons": "one more than O²⁻, OH⁻, H⁻ and H₂ need", "spin's_spread": {"r²SCAN": 0.021, "LAK": 0.022, "HSE06": 0.018}, "atom_with_the_most_spin_in_its_sphere": {"r²SCAN": "Ga 26", "LAK": "Ga 26", "HSE06": "Ga 26"}, "nuclei,_which_are_any_H_and_the_atoms_with_the_most_spin_or_contact_density": [{"nucleus": "⁶⁹Ga of atom 26", "neighbours": "O at 1.84, 1.91 and 1.96 Å; nearest metal Zn at 2.84 Å", "from_the_defect_Å": 1.71, "in_the_perfect_film": "O at 1.82, 1.82, 1.86 and 1.92 Å; nearest metal Zn at 2.80 Å", "moved_from_there_Å": 0.16, "spin_in_s,_p_and_d": {"r²SCAN": "0.182 0.133 -0.002", "LAK": "0.186 0.129 -0.004", "HSE06": "0.190 0.134 0.001"}, "isotropic_coupling_MHz": {"r²SCAN": 3565, "LAK": 3712, "HSE06": 3675}, "principal_values_MHz": {"r²SCAN": [3485, 3486, 3723], "LAK": [3628, 3629, 3879], "HSE06": [3593, 3594, 3839]}}, {"nucleus": "¹⁷O of atom 129", "neighbours_(and_how_many_O_each_metal_has)": "Ga at 1.84 Å (4 O), Ga at 1.96 Å (3 O), Zn at 2.10 Å (4 O), Ga at 2.33 Å (5 O)", "from_the_defect_Å": 2.71, "in_the_perfect_film": "Ga at 1.83 Å (4 O), Ga at 1.92 Å (4 O), Zn at 2.03 Å (4 O)", "moved_from_there_Å": 0.21, "spin_in_s,_p_and_d": {"r²SCAN": "0.007 0.047 0.000", "LAK": "0.006 0.051 0.000", "HSE06": "0.007 0.047 0.000"}, "isotropic_coupling_MHz": {"r²SCAN": -59.6, "LAK": -59.7, "HSE06": -61.8}, "principal_values_MHz": {"r²SCAN": [-49.9, -50.0, -78.9], "LAK": [-50.1, -50.2, -78.9], "HSE06": [-51.9, -52.1, -81.3]}}, {"nucleus": "¹⁷O of atom 136", "neighbours_(and_how_many_O_each_metal_has)": "Ga at 1.84 Å (3 O), Zn at 1.91 Å (4 O), Zn at 1.92 Å (4 O)", "from_the_defect_Å": 3.19, "in_the_perfect_film": "Ga at 1.82 Å (4 O), Zn at 1.91 Å (4 O), Zn at 1.93 Å (4 O)", "moved_from_there_Å": 0.08, "spin_in_s,_p_and_d": {"r²SCAN": "0.005 0.048 0.000", "LAK": "0.005 0.052 0.000", "HSE06": "0.005 0.048 0.000"}, "isotropic_coupling_MHz": {"r²SCAN": -45.4, "LAK": -46.9, "HSE06": -45.9}, "principal_values_MHz": {"r²SCAN": [-35.2, -35.3, -65.6], "LAK": [-36.7, -36.9, -67.0], "HSE06": [-35.7, -35.9, -66.1]}}, {"nucleus": "⁶⁹Ga of atom 31", "neighbours": "O at 1.83, 1.83, 1.88 and 1.89 Å; nearest metal In at 2.99 Å", "from_the_defect_Å": 4.7, "in_the_perfect_film": "O at 1.82, 1.83, 1.88 and 1.89 Å; nearest metal In at 2.94 Å", "moved_from_there_Å": 0.05, "spin_in_s,_p_and_d": {"r²SCAN": "0.003 0.003 0.001", "LAK": "0.003 0.003 0.001", "HSE06": "0.003 0.003 0.001"}, "isotropic_coupling_MHz": {"r²SCAN": 56.4, "LAK": 51.7, "HSE06": 53.0}, "principal_values_MHz": {"r²SCAN": [54.0, 54.2, 61.0], "LAK": [49.1, 49.3, 56.7], "HSE06": [50.6, 50.8, 57.6]}}, {"nucleus": "⁶⁷Zn of atom 54", "neighbours": "O at 1.92, 1.96, 1.97 and 2.10 Å; nearest metal Ga at 2.89 Å", "from_the_defect_Å": 4.57, "in_the_perfect_film": "O at 1.91, 1.97, 1.98 and 2.03 Å; nearest metal Ga at 2.98 Å", "moved_from_there_Å": 0.08, "spin_in_s,_p_and_d": {"r²SCAN": "0.002 0.002 0.002", "LAK": "0.002 0.002 0.002", "HSE06": "0.002 0.002 0.001"}, "isotropic_coupling_MHz": {"r²SCAN": 11.2, "LAK": 9.6, "HSE06": 9.6}, "principal_values_MHz": {"r²SCAN": [10.3, 10.7, 12.5], "LAK": [8.7, 9.1, 11.0], "HSE06": [8.9, 9.1, 10.8]}}, {"nucleus": "¹¹⁵In of atom 4", "neighbours": "O at 2.09, 2.09, 2.15, 2.18, 2.24 and 2.34 Å; nearest metal Ga at 2.96 Å", "from_the_defect_Å": 5.2, "in_the_perfect_film": "O at 2.08, 2.08, 2.09, 2.21, 2.33 and 2.34 Å; nearest metal In at 3.05 Å", "moved_from_there_Å": 0.59, "spin_in_s,_p_and_d": {"r²SCAN": "0.001 0.001 0.001", "LAK": "0.001 0.001 0.001", "HSE06": "0.001 0.001 0.000"}, "isotropic_coupling_MHz": {"r²SCAN": 39.1, "LAK": 33.5, "HSE06": 31.2}, "principal_values_MHz": {"r²SCAN": [37.8, 38.0, 41.3], "LAK": [32.1, 32.3, 36.2], "HSE06": [30.0, 30.2, 33.3]}}], "ESR_pattern's_standard_deviation_mT": {"whole": {"r²SCAN": 142.6, "LAK": 148.4, "HSE06": 146.9}, "without_the_nucleus_that_adds_most": {"r²SCAN": 6.4, "LAK": 5.4, "HSE06": 4.8}}, "run_times": ["r²SCAN single point with spin, and hyperfine couplings, in VASP (170 atoms): 2,660 s on 16 vCPUs (AMD EPYC).", "LAK single point with spin, and hyperfine couplings, in VASP (170 atoms): 3,250 s on 16 vCPUs (AMD EPYC).", "HSE06 single point with spin, and hyperfine couplings, in VASP (170 atoms): 4,361 s on 32 vCPUs (AMD EPYC)."]}